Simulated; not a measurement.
{"formula": "Y5RhS4", "space_group": "I4/mmm", "property": "electric field gradients and quadrupole couplings", "method": {"name": "r²SCAN", "program": "dft", "known_error": "In our tests on 74 crystals, 83 quadrupole couplings of various elements lay typically 10% from the measured ones, and within 25% four times in five, though small ones can be far off."}, "notes": ["The gradients are for atoms at rest. Vzz is the tensor's principal value of largest size. A coupling is the size of eQVzz/h, for the isotope's tabulated quadrupole moment Q (Stone, IAEA, INDC(NDS)-0833, 2021). A site's number counts its element's sites in the structure's order."], "caution": "Some of these results are doubtful; see the notes after them.", "structure": {"cell": {"a": 3.926, "c": 28.065}, "sites": [["Y", "2a", 0, 0, 0], ["Y", "4e", 0, 0, 0.2031], ["Y", "4e", 0, 0, 0.4017], ["Rh", "2b", 0, 0, 0.5], ["S", "4e", 0, 0, 0.104], ["S", "4e", 0, 0, 0.302]], "relaxed_in": "r²SCAN", "starting_structure": "a calculated one from the Alexandria database"}, "values": {"sites": {"Y1": {"Vzz_1e21_V_per_m2": 7.25, "asymmetry": 0.0}, "Y2": {"Vzz_1e21_V_per_m2": -1.08, "asymmetry": 0.0}, "Y3": {"Vzz_1e21_V_per_m2": -0.67, "asymmetry": 0.0}, "Rh": {"Vzz_1e21_V_per_m2": 3.89, "asymmetry": 0.0}, "S1": {"Vzz_1e21_V_per_m2": -0.62, "asymmetry": 0.0, "Vzz_axis": "along c (towards a neighbouring Y)", "isotope": "33S", "quadrupole_coupling_size_MHz": 1.04, "highest_NQR_line_MHz": 0.518}, "S2": {"Vzz_1e21_V_per_m2": 0.09, "asymmetry": 0.0, "Vzz_axis": "along c (towards a neighbouring Y)", "isotope": "33S", "quadrupole_coupling_size_MHz": 0.148, "highest_NQR_line_MHz": 0.074}}}, "ground_state": {"method": "r²SCAN", "program": "dft", "energy_above_hull_meV_per_atom": 38, "magnetic_order": "none"}, "notes_on_the_results": {"notes": ["At S2, a coarser mesh of k-points changes the gradient by 27%.", "By Löwdin's projections, S1's p orbital along the axis of Vzz holds 1.60 electrons, and the two across it 1.59 each on average; S2's p orbital along the axis of Vzz holds 1.57 electrons, and the two across it 1.58 each on average. These counts move charge from anions to cations, so they compare only between sites with like neighbours, and to about 0.03 electron. In our tests an imbalance of under 0.2 electron followed the gradient poorly.", "At Y1, Y2, Y3 and Rh, a coarser mesh of k-points may change the gradient by up to a quarter, or by 0.04 × 10²¹ V/m² where it is small."]}, "run_times": {"this_property": ["r²SCAN single point with electric field gradients, 2 runs (10 atoms): 9 s (1,024 k-points) and 14 s (2,048 k-points) on 16 vCPUs (AMD EPYC).", "r²SCAN single point (10 atoms, 400 k-points): 20 s on 4 vCPUs (AMD EPYC).", "Together these used 7.5 vCPU-minutes."]}}